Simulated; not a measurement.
{"series": "Fluorite oxides with 2 Mg on cation sites and 2 anion vacancies, in a cell of 32 formula units, as a (001) film at +2% strain", "what_changes": "the host", "about": "These values are gathered from the members' own records, and the series may have further members that aren't given here. A pair of members is compared in the methods that have both. The methods disagree on it if two put it in opposite orders, each by more than any stated margin, and it's otherwise too close to tell if one is within that margin. Signs are counted likewise. A percentage is null where the mean size is within the margin. Agreement between methods doesn't show that they're right.", "quantities": [{"quantity": "the monoclinic (P2₁/c) phase's energy over that of the polar phase in the film's named orientation, in meV per formula unit", "methods_and_checks": ["DFT, from structures that the learned potential PET-MAD proposed. Each semilocal functional has its own relaxations, and any other method is a single point on those of r²SCAN+rVV10. A film is a bulk cell, strained from its own composition's stress-free polar phase. This phase takes its lowest orientation on that plane in r²SCAN+rVV10, while the polar one that it's set against isn't turned. The other methods mostly keep that orientation, which needn't be their lowest. The nearest checks against measurements follow, for r²SCAN+rVV10. The tetragonal phase's energy over the monoclinic's at 0 K, against the heats of that change in hot HfO2 and ZrO2: 28% too high on 2 values (mark 30%); the change is 98% off. This missed our marks. Whether the dopants with which one lab found a high remanent polarisation (Y, La, Sr, Ba, Nd, Sm and Er) favour polar over monoclinic HfO2, at 6.25%, more than those with a low one (Al, Ga, In, Mg, Co and Ni): 42 of 42 pairs go the right way. This met our marks. The order within either group wasn't tested. Which way HfO2's phases move with more Y, Sr, Ba, Mg or Ce, against experiment: 5 of 6 go the right way. This met our marks. The wrong one is Mg's."], "members": [{"member": "Hf0.5Zr0.5O2", "r²SCAN": -86.7, "PBEsol": -86.2, "LDA": -76.0, "HSE06": -94.7}, {"member": "HfO2", "r²SCAN": -95.4, "PBEsol": -92.7, "LDA": -84.3, "HSE06": -94.2}, {"member": "ZrO2", "note": "The polar phase isn't kept in LDA.", "r²SCAN": -82.6, "PBEsol": -83.5, "HSE06": -97.4}]}, {"quantity": "the tetragonal (P4₂/nmc) phase's energy over that of the polar phase in the film's named orientation, in meV per formula unit", "methods_and_checks": ["DFT, from structures that the learned potential PET-MAD proposed. Each semilocal functional has its own relaxations, and any other method is a single point on those of r²SCAN+rVV10. A film is a bulk cell, strained from its own composition's stress-free polar phase. This phase takes its lowest orientation on that plane in r²SCAN+rVV10, while the polar one that it's set against isn't turned. The other methods mostly keep that orientation, which needn't be their lowest. The nearest checks against measurements follow, for r²SCAN+rVV10. The tetragonal phase's energy over the monoclinic's at 0 K, against the heats of that change in hot HfO2 and ZrO2: 28% too high on 2 values (mark 30%); the change is 98% off. This missed our marks. Whether the dopants with which one lab found a high remanent polarisation (Y, La, Sr, Ba, Nd, Sm and Er) favour polar over monoclinic HfO2, at 6.25%, more than those with a low one (Al, Ga, In, Mg, Co and Ni): 42 of 42 pairs go the right way. This met our marks. The order within either group wasn't tested. Which way HfO2's phases move with more Y, Sr, Ba, Mg or Ce, against experiment: 5 of 6 go the right way. This met our marks. The wrong one is Mg's."], "members": [{"member": "Hf0.5Zr0.5O2", "note": "Its own record lists a doubt. The cell that is listed as tetragonal is so only on average. It has distorted with the cell's own period, and only 44% of the Hf and Zr that could have eight bonds keep them. An undistorted tetragonal phase would lie higher. In r²SCAN, the tetragonal phase distorted past our own limits for counting it as that phase. In PBEsol, the tetragonal phase distorted past our own limits for counting it as that phase.", "LDA": 11.3, "HSE06": 15.3}, {"member": "HfO2", "note": "Its own record lists a doubt. The cell that is listed as tetragonal is so only on average. It has distorted with the cell's own period, and only 53% of the Hf and Zr that could have eight bonds keep them. An undistorted tetragonal phase would lie higher. In r²SCAN, the tetragonal phase distorted past our own limits for counting it as that phase. In PBEsol, the tetragonal phase distorted past our own limits for counting it as that phase.", "LDA": 21.7, "HSE06": 21.9}, {"member": "ZrO2", "note": "The polar phase isn't kept in LDA. Its own record lists a doubt. The cell that is listed as tetragonal is so only on average. It has distorted with the cell's own period, and only 53% of the Hf and Zr that could have eight bonds keep them. An undistorted tetragonal phase would lie higher. In r²SCAN, the tetragonal phase distorted past our own limits for counting it as that phase. In PBEsol, the tetragonal phase distorted past our own limits for counting it as that phase.", "HSE06": 6.2}]}, {"quantity": "the best-oriented polar phase's energy over that of the polar phase in the film's named orientation, in meV per formula unit", "methods_and_checks": ["DFT, from structures that the learned potential PET-MAD proposed. Each semilocal functional has its own relaxations, and any other method is a single point on those of r²SCAN+rVV10. A film is a bulk cell, strained from its own composition's stress-free polar phase. This phase takes its lowest orientation on that plane in r²SCAN+rVV10, while the polar one that it's set against isn't turned. The other methods mostly keep that orientation, which needn't be their lowest. The nearest checks against measurements follow, for r²SCAN+rVV10. The tetragonal phase's energy over the monoclinic's at 0 K, against the heats of that change in hot HfO2 and ZrO2: 28% too high on 2 values (mark 30%); the change is 98% off. This missed our marks. Whether the dopants with which one lab found a high remanent polarisation (Y, La, Sr, Ba, Nd, Sm and Er) favour polar over monoclinic HfO2, at 6.25%, more than those with a low one (Al, Ga, In, Mg, Co and Ni): 42 of 42 pairs go the right way. This met our marks. The order within either group wasn't tested. Which way HfO2's phases move with more Y, Sr, Ba, Mg or Ce, against experiment: 5 of 6 go the right way. This met our marks. The wrong one is Mg's."], "members": [{"member": "Hf0.5Zr0.5O2", "r²SCAN+rVV10": -14.5, "r²SCAN": -14.4, "PBEsol": -13.6, "LDA": -13.5, "HSE06": -13.5}, {"member": "HfO2", "r²SCAN+rVV10": -15.8, "r²SCAN": -15.5, "PBEsol": -14.4, "LDA": -14.6, "HSE06": -12.1}, {"member": "ZrO2", "note": "The polar phase isn't kept in LDA.", "r²SCAN+rVV10": -15.1, "r²SCAN": -15.3, "PBEsol": -14.5}]}, {"quantity": "the polar phase's gap, in eV", "methods_and_checks": ["DFT, from structures that the learned potential PET-MAD proposed. Each semilocal functional has its own relaxations, and any other method is a single point on those of r²SCAN+rVV10. A film is a bulk cell, strained from its own composition's stress-free polar phase. The gap counts a defect's level. The nearest checks against measurements follow. The HSE06 gap, against a film of Hf0.5Zr0.5O2: 6% too high on 1 value (mark 10%). This met our marks."], "members": [{"member": "Hf0.5Zr0.5O2", "r²SCAN+rVV10": 4.19, "r²SCAN": 4.25, "PBEsol": 3.74, "LDA": 3.72, "HSE06": 5.32}, {"member": "HfO2", "r²SCAN+rVV10": 4.27, "r²SCAN": 4.35, "PBEsol": 3.82, "LDA": 3.79, "HSE06": 5.41}, {"member": "ZrO2", "note": "The polar phase isn't kept in LDA.", "r²SCAN+rVV10": 4.15, "r²SCAN": 4.24, "PBEsol": 3.7, "HSE06": 5.25}], "agreement": {"margin": 0.03, "all methods": {"on_each_member's_sign": {"agree": 3, "disagree": 0}, "on_each_pair's_order": {"agree": 2, "disagree": 0, "too_close_to_tell": 1}}, "r²SCAN against r²SCAN+rVV10": {"on_each_member's_sign": {"agree": 3, "disagree": 0}, "on_each_pair's_order": {"agree": 2, "disagree": 0, "too_close_to_tell": 1}, "mean_difference": 0.0767, "mean_absolute_difference_as_percent_of_the_mean_size": 1.8, "mean_absolute_difference_in_changes_between_members_as_percent_of_their_mean_size": 25.0}, "PBEsol against r²SCAN+rVV10": {"on_each_member's_sign": {"agree": 3, "disagree": 0}, "on_each_pair's_order": {"agree": 3, "disagree": 0}, "mean_difference": -0.45, "mean_absolute_difference_as_percent_of_the_mean_size": 10.7, "mean_absolute_difference_in_changes_between_members_as_percent_of_their_mean_size": 0.0}, "HSE06 against r²SCAN+rVV10": {"on_each_member's_sign": {"agree": 3, "disagree": 0}, "on_each_pair's_order": {"agree": 3, "disagree": 0}, "mean_difference": 1.12, "mean_absolute_difference_as_percent_of_the_mean_size": 26.7, "mean_absolute_difference_in_changes_between_members_as_percent_of_their_mean_size": 33.3}, "LDA against r²SCAN+rVV10": {"on_each_member's_sign": {"agree": 2, "disagree": 0}, "on_each_pair's_order": {"agree": 1, "disagree": 0}, "mean_difference": -0.475, "mean_absolute_difference_as_percent_of_the_mean_size": 11.2, "mean_absolute_difference_in_changes_between_members_as_percent_of_their_mean_size": 12.5}}}, {"quantity": "the barrier to uniform reversal by the tetragonal structure, in meV per formula unit", "methods_and_checks": ["DFT, from structures that the learned potential PET-MAD proposed. Each semilocal functional has its own relaxations, and any other method is a single point on those of r²SCAN+rVV10. A film is a bulk cell, strained from its own composition's stress-free polar phase. A barrier is its top over the starting state, so it leaves out the larger climb from any lower structure on the way. Barriers have no measured values. The nearest checks against measurements follow, for r²SCAN+rVV10. The steepest slope of a uniform reversal's energy against its polarisation, on the route where it's least, against the coercive fields along c of (111) HfO2 films with Ce, Y or Zr: 7.7 times as large on 5 values (mark 50%). This missed our marks. Films switch by nuclei and moving walls."], "members": [{"member": "Hf0.5Zr0.5O2", "note": "Its own record lists a doubt. In r²SCAN, the reversed state of the route by the tetragonal structure distorted past our own limits for counting it as that phase, or changed its variant. In PBEsol the band by the tetragonal structure doubles back, so its top (38.2 meV per formula unit) isn't counted as this route's barrier.", "r²SCAN+rVV10": 32.1, "LDA": 31.4, "HSE06": 30.2}, {"member": "HfO2", "r²SCAN+rVV10": 46.4, "r²SCAN": 43.7, "PBEsol": 43.4, "LDA": 47.2, "HSE06": 44.1}, {"member": "ZrO2", "note": "The polar phase isn't kept in LDA.", "r²SCAN+rVV10": 15.2, "r²SCAN": 12.8, "PBEsol": 16.1, "HSE06": 15.9}], "agreement": {"margin": 2.0, "all methods": {"on_each_member's_sign": {"agree": 3, "disagree": 0}, "on_each_pair's_order": {"agree": 3, "disagree": 0}}, "HSE06 against r²SCAN+rVV10": {"on_each_member's_sign": {"agree": 3, "disagree": 0}, "on_each_pair's_order": {"agree": 3, "disagree": 0}, "mean_difference": -1.17, "mean_absolute_difference_as_percent_of_the_mean_size": 5.2, "mean_absolute_difference_in_changes_between_members_as_percent_of_their_mean_size": 9.6}, "LDA against r²SCAN+rVV10": {"on_each_member's_sign": {"agree": 2, "disagree": 0}, "on_each_pair's_order": {"agree": 1, "disagree": 0}, "mean_difference": 0.05, "mean_absolute_difference_as_percent_of_the_mean_size": 1.9, "mean_absolute_difference_in_changes_between_members_as_percent_of_their_mean_size": 10.5}, "r²SCAN against r²SCAN+rVV10": {"on_each_member's_sign": {"agree": 2, "disagree": 0}, "on_each_pair's_order": {"agree": 1, "disagree": 0}, "mean_difference": -2.55, "mean_absolute_difference_as_percent_of_the_mean_size": 8.3, "mean_absolute_difference_in_changes_between_members_as_percent_of_their_mean_size": 1.0}, "PBEsol against r²SCAN+rVV10": {"on_each_member's_sign": {"agree": 2, "disagree": 0}, "on_each_pair's_order": {"agree": 1, "disagree": 0}, "mean_difference": -1.05, "mean_absolute_difference_as_percent_of_the_mean_size": 6.3, "mean_absolute_difference_in_changes_between_members_as_percent_of_their_mean_size": 12.5}}}, {"quantity": "the barrier to uniform reversal across the cation planes, in meV per formula unit", "methods_and_checks": ["DFT, from structures that the learned potential PET-MAD proposed. Each semilocal functional has its own relaxations, and any other method is a single point on those of r²SCAN+rVV10. A film is a bulk cell, strained from its own composition's stress-free polar phase. A barrier is its top over the starting state, so it leaves out the larger climb from any lower structure on the way. Barriers have no measured values. The nearest checks against measurements follow, for r²SCAN+rVV10. The steepest slope of a uniform reversal's energy against its polarisation, on the route where it's least, against the coercive fields along c of (111) HfO2 films with Ce, Y or Zr: 7.7 times as large on 5 values (mark 50%). This missed our marks. Films switch by nuclei and moving walls."], "members": [{"member": "Hf0.5Zr0.5O2", "r²SCAN+rVV10": 158.4, "r²SCAN": 170.1, "PBEsol": 153.4, "LDA": 148.0, "HSE06": 182.9}, {"member": "HfO2", "note": "Its own record lists a doubt. On the route across the cation planes, in r²SCAN and PBEsol, an atom ends on another site than its own, as when it fills a vacancy. That hop is part of the route's energies and of the charge that it moves.", "r²SCAN+rVV10": 166.2, "r²SCAN": 178.1, "PBEsol": 161.2, "LDA": 155.0, "HSE06": 190.4}, {"member": "ZrO2", "note": "The polar phase isn't kept in LDA. Its own record lists a doubt. On the route across the cation planes, in r²SCAN+rVV10, r²SCAN and PBEsol, an atom ends on another site than its own, as when it fills a vacancy. That hop is part of the route's energies and of the charge that it moves.", "r²SCAN+rVV10": 159.1, "r²SCAN": 172.0, "PBEsol": 157.4, "HSE06": 192.0}], "agreement": {"margin": 2.0, "all methods": {"on_each_member's_sign": {"agree": 3, "disagree": 0}, "on_each_pair's_order": {"agree": 1, "disagree": 0, "too_close_to_tell": 2}}, "r²SCAN against r²SCAN+rVV10": {"on_each_member's_sign": {"agree": 3, "disagree": 0}, "on_each_pair's_order": {"agree": 2, "disagree": 0, "too_close_to_tell": 1}, "mean_difference": 12.2, "mean_absolute_difference_as_percent_of_the_mean_size": 7.5, "mean_absolute_difference_in_changes_between_members_as_percent_of_their_mean_size": 15.4}, "PBEsol against r²SCAN+rVV10": {"on_each_member's_sign": {"agree": 3, "disagree": 0}, "on_each_pair's_order": {"agree": 2, "disagree": 0, "too_close_to_tell": 1}, "mean_difference": -3.9, "mean_absolute_difference_as_percent_of_the_mean_size": 2.4, "mean_absolute_difference_in_changes_between_members_as_percent_of_their_mean_size": 42.3}, "HSE06 against r²SCAN+rVV10": {"on_each_member's_sign": {"agree": 3, "disagree": 0}, "on_each_pair's_order": {"agree": 1, "disagree": 0, "too_close_to_tell": 2}, "mean_difference": 27.2, "mean_absolute_difference_as_percent_of_the_mean_size": 16.9, "mean_absolute_difference_in_changes_between_members_as_percent_of_their_mean_size": 111.5}, "LDA against r²SCAN+rVV10": {"on_each_member's_sign": {"agree": 2, "disagree": 0}, "on_each_pair's_order": {"agree": 1, "disagree": 0}, "mean_difference": -10.8, "mean_absolute_difference_as_percent_of_the_mean_size": 6.7, "mean_absolute_difference_in_changes_between_members_as_percent_of_their_mean_size": 10.3}}}, {"quantity": "the barrier on the lowest free path found, in meV per formula unit", "methods_and_checks": ["DFT, from structures that the learned potential PET-MAD proposed. Each semilocal functional has its own relaxations, and any other method is a single point on those of r²SCAN+rVV10. A film is a bulk cell, strained from its own composition's stress-free polar phase. A barrier is its top over the starting state, so it leaves out the larger climb from any lower structure on the way. On a free path the rows of atoms needn't reverse in step, so its barrier depends on the cell's size. The main method is r²SCAN+rVV10. The other methods have only the saddle that is highest in the main one. Barriers have no measured values. The nearest checks against measurements follow, for r²SCAN+rVV10. The steepest slope of a uniform reversal's energy against its polarisation, on the route where it's least, against the coercive fields along c of (111) HfO2 films with Ce, Y or Zr: 7.7 times as large on 5 values (mark 50%). This missed our marks. Films switch by nuclei and moving walls."], "members": [{"member": "Hf0.5Zr0.5O2", "r²SCAN+rVV10": 21.7, "r²SCAN": 17.8, "PBEsol": 19.8, "LDA": 22.2, "HSE06": 17.5}, {"member": "HfO2", "r²SCAN+rVV10": 25.0, "r²SCAN": 21.4, "PBEsol": 21.8, "LDA": 26.1, "HSE06": 20.6}, {"member": "ZrO2", "note": "The polar phase isn't kept in LDA. Its own record lists a doubt. In r²SCAN and PBEsol no saddle was found near the free path's top, so it has no value there.", "r²SCAN+rVV10": 10.9, "HSE06": 11.3}], "agreement": {"margin": 2.0, "all methods": {"on_each_member's_sign": {"agree": 3, "disagree": 0}, "on_each_pair's_order": {"agree": 2, "disagree": 0, "too_close_to_tell": 1}}, "HSE06 against r²SCAN+rVV10": {"on_each_member's_sign": {"agree": 3, "disagree": 0}, "on_each_pair's_order": {"agree": 3, "disagree": 0}, "mean_difference": -2.73, "mean_absolute_difference_as_percent_of_the_mean_size": 15.6, "mean_absolute_difference_in_changes_between_members_as_percent_of_their_mean_size": 34.0}, "r²SCAN against r²SCAN+rVV10": {"on_each_member's_sign": {"agree": 2, "disagree": 0}, "on_each_pair's_order": {"agree": 1, "disagree": 0}, "mean_difference": -3.75, "mean_absolute_difference_as_percent_of_the_mean_size": 16.1, "mean_absolute_difference_in_changes_between_members_as_percent_of_their_mean_size": 9.1}, "PBEsol against r²SCAN+rVV10": {"on_each_member's_sign": {"agree": 2, "disagree": 0}, "on_each_pair's_order": {"agree": 0, "disagree": 0, "too_close_to_tell": 1}, "mean_difference": -2.55, "mean_absolute_difference_as_percent_of_the_mean_size": 10.9, "mean_absolute_difference_in_changes_between_members_as_percent_of_their_mean_size": 39.4}, "LDA against r²SCAN+rVV10": {"on_each_member's_sign": {"agree": 2, "disagree": 0}, "on_each_pair's_order": {"agree": 1, "disagree": 0}, "mean_difference": 0.8, "mean_absolute_difference_as_percent_of_the_mean_size": 3.4, "mean_absolute_difference_in_changes_between_members_as_percent_of_their_mean_size": 18.2}}}, {"quantity": "the polarisation that reverses by the tetragonal structure, in μC/cm²", "methods_and_checks": ["DFT, from structures that the learned potential PET-MAD proposed. Each semilocal functional has its own relaxations, and any other method is a single point on those of r²SCAN+rVV10. A film is a bulk cell, strained from its own composition's stress-free polar phase. The nearest checks against measurements follow, for r²SCAN+rVV10. The polarisation by the tetragonal route, against spontaneous ones inferred from Y-doped HfO2 films: 12% off on 3 values (mark 20%). This met our marks. That polarisation, against √3 times the remanent one of (111) HfO2 films with Ce, Y or Zr: 2.1 times as large on 5 values (mark 20%); the changes are 46% off; 2 of 2 go the right way. This missed our marks. A remanent value counts only the part of a film that is polar and switches."], "members": [{"member": "Hf0.5Zr0.5O2", "note": "Its own record lists a doubt. In r²SCAN, the reversed state of the route by the tetragonal structure distorted past our own limits for counting it as that phase, or changed its variant.", "r²SCAN+rVV10": 39.9, "PBEsol": 40.9, "LDA": 43.7}, {"member": "HfO2", "r²SCAN+rVV10": 40.7, "r²SCAN": 38.5, "PBEsol": 41.3, "LDA": 44.3}, {"member": "ZrO2", "note": "The polar phase isn't kept in LDA.", "r²SCAN+rVV10": 37.9, "r²SCAN": 34.9, "PBEsol": 39.1}], "agreement": {"margin": 0.3, "all methods": {"on_each_member's_sign": {"agree": 3, "disagree": 0}, "on_each_pair's_order": {"agree": 3, "disagree": 0}}, "PBEsol against r²SCAN+rVV10": {"on_each_member's_sign": {"agree": 3, "disagree": 0}, "on_each_pair's_order": {"agree": 3, "disagree": 0}, "mean_difference": 0.933, "mean_absolute_difference_as_percent_of_the_mean_size": 2.4, "mean_absolute_difference_in_changes_between_members_as_percent_of_their_mean_size": 21.4}, "LDA against r²SCAN+rVV10": {"on_each_member's_sign": {"agree": 2, "disagree": 0}, "on_each_pair's_order": {"agree": 1, "disagree": 0}, "mean_difference": 3.7, "mean_absolute_difference_as_percent_of_the_mean_size": 9.2, "mean_absolute_difference_in_changes_between_members_as_percent_of_their_mean_size": 25.0}, "r²SCAN against r²SCAN+rVV10": {"on_each_member's_sign": {"agree": 2, "disagree": 0}, "on_each_pair's_order": {"agree": 1, "disagree": 0}, "mean_difference": -2.6, "mean_absolute_difference_as_percent_of_the_mean_size": 6.6, "mean_absolute_difference_in_changes_between_members_as_percent_of_their_mean_size": 28.6}}}, {"quantity": "the polarisation that reverses across the cation planes, in μC/cm²", "methods_and_checks": ["DFT, from structures that the learned potential PET-MAD proposed. Each semilocal functional has its own relaxations, and any other method is a single point on those of r²SCAN+rVV10. A film is a bulk cell, strained from its own composition's stress-free polar phase. The nearest checks against measurements follow, for r²SCAN+rVV10. The polarisation by the tetragonal route, against spontaneous ones inferred from Y-doped HfO2 films: 12% off on 3 values (mark 20%). This met our marks. That polarisation, against √3 times the remanent one of (111) HfO2 films with Ce, Y or Zr: 2.1 times as large on 5 values (mark 20%); the changes are 46% off; 2 of 2 go the right way. This missed our marks. A remanent value counts only the part of a film that is polar and switches."], "members": [{"member": "Hf0.5Zr0.5O2", "r²SCAN+rVV10": 70.4, "r²SCAN": 71.9, "PBEsol": 69.8, "LDA": 69.0}, {"member": "HfO2", "note": "Its own record lists a doubt. On the route across the cation planes, in r²SCAN and PBEsol, an atom ends on another site than its own, as when it fills a vacancy. That hop is part of the route's energies and of the charge that it moves.", "r²SCAN+rVV10": 70.5, "r²SCAN": 71.8, "PBEsol": 70.0, "LDA": 69.1}, {"member": "ZrO2", "note": "The polar phase isn't kept in LDA. Its own record lists a doubt. On the route across the cation planes, in r²SCAN+rVV10, r²SCAN and PBEsol, an atom ends on another site than its own, as when it fills a vacancy. That hop is part of the route's energies and of the charge that it moves.", "r²SCAN+rVV10": 73.3, "r²SCAN": 75.9, "PBEsol": 72.6}], "agreement": {"margin": 0.3, "all methods": {"on_each_member's_sign": {"agree": 3, "disagree": 0}, "on_each_pair's_order": {"agree": 2, "disagree": 0, "too_close_to_tell": 1}}, "r²SCAN against r²SCAN+rVV10": {"on_each_member's_sign": {"agree": 3, "disagree": 0}, "on_each_pair's_order": {"agree": 2, "disagree": 0, "too_close_to_tell": 1}, "mean_difference": 1.8, "mean_absolute_difference_as_percent_of_the_mean_size": 2.5, "mean_absolute_difference_in_changes_between_members_as_percent_of_their_mean_size": 44.8}, "PBEsol against r²SCAN+rVV10": {"on_each_member's_sign": {"agree": 3, "disagree": 0}, "on_each_pair's_order": {"agree": 2, "disagree": 0, "too_close_to_tell": 1}, "mean_difference": -0.6, "mean_absolute_difference_as_percent_of_the_mean_size": 0.8, "mean_absolute_difference_in_changes_between_members_as_percent_of_their_mean_size": 6.9}, "LDA against r²SCAN+rVV10": {"on_each_member's_sign": {"agree": 2, "disagree": 0}, "on_each_pair's_order": {"agree": 0, "disagree": 0, "too_close_to_tell": 1}, "mean_difference": -1.4, "mean_absolute_difference_as_percent_of_the_mean_size": 2.0, "mean_absolute_difference_in_changes_between_members_as_percent_of_their_mean_size": null}}}]}